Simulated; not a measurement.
{"formula": "Pb3SnSe4", "space_group": "P4/mmm", "property": "plasma frequency and Fermi velocity", "method": {"name": "r²SCAN+rVV10", "program": "The DFT code and BoltzTraP2 26.3.1", "known_error": "In our tests on 28 metals, its plasma frequencies missed the measured ones by 13% in the median and were mostly too high, most of all in the magnets Fe and FeSn, at 1.7 and 2.6 times the measured."}, "caution": "Some of these results are doubtful; see the notes after them.", "structure": {"cell": {"a": 4.317, "c": 12.208}, "sites": [["Pb", "1a", 0, 0, 0], ["Pb", "2h", 0.5, 0.5, 0.2512], ["Sn", "1b", 0, 0, 0.5], ["Se", "1c", 0.5, 0.5, 0], ["Se", "1d", 0.5, 0.5, 0.5], ["Se", "2g", 0, 0, 0.2538]], "relaxed_in": "r²SCAN+rVV10", "starting_structure": "a calculated one from the Alexandria database"}, "values": {"plasma_frequency_eV": null, "rms_fermi_velocity_1e5_m_per_s": null, "resistivity_times_mean_free_path_1e-16_ohm_m2": null}, "ground_state": {"method": "r²SCAN+rVV10", "program": "dft", "energy_above_hull_meV_per_atom": 15, "magnetic_order": "none"}, "notes_on_the_results": {"notes": ["BoltzTraP2 interpolated the bands from 10571 irreducible k-points. The sums over the Fermi surface are at 300 K, without spin–orbit coupling. The plasma frequency is Drude's, unscreened. All electrons are taken to have one mean free path λ, which isn't calculated. Correlations that make electrons heavier are left out. The figures below failed a check, so they are only a guide, and aren't given as values.", "The plasma frequency is 0.17 eV in the ab plane and 0.18 along c, with a root mean square of 0.18. The root-mean-square velocity is 3.80 × 10⁵ m/s. On their own k-mesh, these sums have 0.002 states per eV and atom at the Fermi level.", "The resistivity times λ is 6300 × 10⁻¹⁶ Ω m² in the ab plane and 6200 along c, with a harmonic mean of 6300. A product of over 999 isn't given as a value, since it is only rough, and the k-mesh's noise can make it far too low.", "With under 0.02 states per eV and atom at the Fermi level the sums are unsure, since the k-meshes may miss or misjudge such small pockets of carriers. The valence and conduction bands overlap by next to nothing, if at all, so the number of carriers depends strongly on the temperature.", "A plasma frequency under 0.2 eV may be mostly the k-mesh's noise.", "The remaining notes are on the crystal's structure and ground state.", "The ground state's bands, in r²SCAN+rVV10, touch or overlap only slightly, and that functional can close a real gap."]}, "run_times": {"this_property": ["r²SCAN+rVV10 single point with band energies (8 atoms, 100 k-points, bands at 45 k-points): 12 s on 4 vCPUs (Intel Xeon).", "r²SCAN+rVV10 single point with band energies, 17 runs (8 atoms, 100 k-points): from 4 s (bands at 105 k-points) to 83 s (bands at 2,115 k-points) on 16 vCPUs, summing to 9.0 min.", "BoltzTraP2, band interpolation and Boltzmann transport, 5 runs (8 atoms): from 2 s (3 bands, 45 irreducible k-points) to 14 s (4 bands, 1,496 irreducible k-points) on 4 vCPUs (AMD EPYC), summing to 25 s.", "BoltzTraP2, band interpolation and Boltzmann transport, 2 runs (8 atoms, 4 bands): 59 s (3,872 irreducible k-points) and 8.9 min (10,571 irreducible k-points) on 32 vCPUs (AMD EPYC).", "Together these used 7.7 vCPU-hours."]}}